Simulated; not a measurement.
{"formula": "In3GaP4", "space_group": "P-43m", "property": "point defect", "of": {"defect": "In on Ga's site"}, "method": {"name": "HSE06 supercell at one k-point, with the atoms held where r²SCAN left them after a search in PBEsol, and corrected for its size", "program": "VASP 6.6.1, with our DFT code for the band gap and the permittivities, and pydefect 0.10.1 for the correction", "known_error": "This sort of defect wasn't checked systematically, but donors' levels deeper than 0.1 eV were 0.3 eV from measured ones on average, and anion vacancies' 0.5 eV."}, "notes": ["VASP then ran HSE06 on one of the defect's structures and on the perfect cell, with the atoms held. Those are the states that were stable in r²SCAN or might become so, and the hybrid hasn't tested any other charge. The valence-band top is the perfect cell's highest level, moved by r²SCAN's step from its k-point to the true top, and the gap of 1.6 eV is HSE06's by our DFT code.", "An electron that might trap itself beside it wasn't sought. Only the nearest neighbours are listed, so longer bonds may be left out.", "The remaining notes are on the crystal's structure and ground state.", "The gap in r²SCAN is typically 20 to 30% too narrow, by our tests."], "values": {"host_band_gap_eV": 1.57, "stable_charges": [0], "transition_levels": []}, "structure": {"cell": {"a": 5.792}, "sites": [["In", "3c", 0, 0.5, 0.5], ["Ga", "1a", 0, 0, 0], ["P", "4e", 0.2388, 0.2388, 0.2388]], "relaxed_in": "r²SCAN", "starting_structure": "a calculated one from the Alexandria database"}, "ground_state": {"method": "r²SCAN", "program": "our DFT code", "energy_above_hull_meV_per_atom": 19, "magnetic_order": "none"}, "notes_on_the_results": {"notes": ["Charges from +2 to −2 were calculated, in a supercell of 48 atoms whose images lie 10.0 Å apart. There, at one mean-value k-point, away from Γ, VASP relaxed 13 defect structures with PBEsol, and then, with r²SCAN, the best at each charge that the defect held. A relaxation stops, often at its first step in the second functional, once it is predicted to gain under 4 meV more in the first or 8 meV in the second, and that gain is counted. One that runs out of steps may have up to 50 meV left. The size correction (after Kumagai and Oba) uses a static permittivity of 12.5.", "The defect is neutral at every Fermi level, with no level found in the gap. No positive state was found to be stable in the gap. No negative state was found to be stable in the gap.", "Counting from the valence-band top, the study from r²SCAN's energies, in the same gap, has no level in the gap.", "At a charge of 0, it has 4 P at 2.56 Å, where Ga had 4 P at 2.40 Å."]}, "run_times": {"this_property": ["Our DFT code, r²SCAN single point (8 atoms, 54 k-points): 4 s on 4 vCPUs (Intel Xeon 6975P-C).", "Our DFT code, HSE06 single point with band energies (8 atoms, 5×5×5 k-mesh, bands at 2 k-points): 37 s on 16 vCPUs (AMD EPYC).", "Our DFT code, r²SCAN single point with band energies (8 atoms, 5×5×5 k-mesh, bands at 4 k-points): 7 s on 4 vCPUs (AMD EPYC).", "Our DFT code, r²SCAN DFPT Γ-point phonons, permittivity and Born charges with their ground state (8 atoms, 108 k-points, 500-point k-mesh for the density and further k-points of its own for the field's response): 28 s on 16 vCPUs (AMD EPYC).", "pydefect, finite-size charge corrections, 13 runs: 2 to 3 s each on 4 vCPUs (AMD EPYC), summing to 27 s.", "Its runs, timed or not, include those on the perfect crystal, and the semilocal search for the defect's structures."]}}